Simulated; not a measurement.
{"formula": "CsMgSbCl6", "space_group": "P312", "property": "refractive index and optical absorption", "method": {"name": "r²SCAN+rVV10 by independent particles, moved to HSE06's gap, without excitons, local fields, phonons or spin–orbit coupling", "program": "dft", "known_error": "In our tests on 54 crystals with direct gaps over 1.2 eV, it missed the refractive index measured below the gap by 3% on average, while Abbe numbers were about a quarter too high, and absorption near the edge was often only half the measured."}, "notes": ["The onsets rest on HSE06's gap, which is too narrow in such halides, and leave out excitons, which lower a real edge and so take back part of that error. In our tests on five, that gap lay from 1.5 eV under the measured edge of absorption to 0.3 above it.", "Coordinates of k are in the reciprocal axes of the conventional cell.", "The remaining notes are on the crystal's structure and ground state.", "The gap of a halide in r²SCAN+rVV10 is typically 25 to 35% too narrow, by our tests.", "With spin–orbit coupling a gap in r²SCAN+rVV10 is usually too narrow, so it needn't be nearer the real one than the gap without."], "caution": "Some of these results are doubtful; see the notes after them.", "structure": {"cell": {"a": 6.698, "c": 7.69}, "sites": [["Cs", "1a", 0, 0, 0], ["Mg", "1d", "1/3", "2/3", 0.5], ["Sb", "1f", "2/3", "1/3", 0.5], ["Cl", "6l", 0.0174, 0.3783, 0.6918]], "relaxed_in": "r²SCAN+rVV10", "starting_structure": "a calculated one from the Alexandria database"}, "values": {"refractive_index_at_long_wavelengths": 1.8, "electronic_permittivity": 3.24, "refractive_index_at_589_nm": 1.86, "refractive_index_at_589_nm_by_polarisation": {"across c": 1.87, "along c": 1.84}, "birefringence_at_long_wavelengths": 0.028, "birefringence_at_589_nm": 0.031, "abbe_number": 18, "onset_of_direct_absorption_at_1_per_μm_eV": 4.44, "onset_above_band_gap_eV": 0.09, "onset_of_direct_absorption_at_10_per_μm_eV": 4.46, "direct_absorption_at_589_nm_per_μm": 0, "efficiency_of_an_ideal_solar_cell_0.5_μm_thick_by_direct_absorption_percent": 0.0}, "ground_state": {"method": "r²SCAN+rVV10", "program": "dft", "energy_above_hull_meV_per_atom": 56, "magnetic_order": "none"}, "notes_on_the_results": {"notes": ["Every transition is moved up by 0.57 eV, which makes the least direct gap 4.44 eV, as in HSE06. The band gap in HSE06 is 4.34 eV, and without phonons nothing is absorbed between the two.", "The transition across r²SCAN+rVV10's least direct gap, at a point near k = (0.33, 0.33, 0.25), is allowed: its Kane energy 2|p|²/m is 1.38 eV, as a mean over polarisations (2.1 across c and 0.00 along c).", "Up to 11 eV, the mean ε₂, smoothed by 0.1 eV, has peaks of 6.5 at 4.8 eV, 5.0 at 6.6 eV and 4.2 at 10.6 eV.", "Spin–orbit coupling, which is left out, narrows the least direct gap by 0.34 eV, and may move the onsets by as much."]}, "run_times": {"this_property": ["HSE06 single point with band energies (9 atoms, 3×3×3 k-mesh, bands at 6 k-points): 29 s on 16 vCPUs (Intel Xeon).", "r²SCAN+rVV10 single point with independent-particle optics (9 atoms, 81 k-points, 90 bands, k·p interpolation between the k-points): 49 s on 4 vCPUs (Intel Xeon).", "r²SCAN+rVV10 single point with independent-particle optics (9 atoms, 81 k-points, 1 k-point for the optics, 25 empty bands): 22 s on 4 vCPUs (AMD EPYC).", "Together these used 12 vCPU-minutes."]}}